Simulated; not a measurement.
{"material": "amorphous SiO₂/largely crystalline HfO₂ with an oxide layer of 75% Dy and 25% Y", "family": "dipole layers between amorphous silica and largely crystalline hafnia", "design": {"dopant": "Y", "codopant": "Dy", "share": 75}, "added_cations_1e14_per_cm2": {"Dy": 5.44, "Y": 1.81}, "method": "Learned potentials made this structure. NEP89 quenched the two films, and PET-MAD relaxed them, and then, with every mass set to 25 u, melted the middle of the stack at 5000 K, held it at 3200 K for 4.5 ps, cooled it to 1400 K in 9 ps and then to 100 K, and relaxed it. r²SCAN in our DFT code at 500 eV (PAW, Γ point, dipole correction) then relaxed it for up to 12 steps, towards 0.12 eV/Å. Atoms tagged 0 stayed where the potentials put them, and those tagged 2 moved as one body. The undoped stacks' and crystalline oxides' values were calculated beforehand in our DFT code, with the same PAW files. A threshold shift is the vacuum step of a blank, which is the same stack with a layer of HfO₂, less this stack's. The learned potential is poor for open 4f shells, so it melted Y in place of Dy, and only the DFT relaxation tells the two apart. There Dy is trivalent, with its 4f electrons held in the core, so their levels are left out of the gap.", "check_against_measurements": "This method missed its check: for six elements, differences between mean shifts were 0.32 V off, where 0.25 was allowed and predicting no change gives 0.44. That supports a large change's direction, and not its size. The other quantities are unchecked. Measured with Dy alone, in other stacks: about −0.25 V from a 1 nm cap, of which an unknown share reached the interface (Van Elshocht et al., Journal of Vacuum Science and Technology B 27, 209, 2009). Measured with Y alone, in other stacks: −0.14 V for 0.1 nm of its oxide, and −0.22 V for 0.7 nm (Zheng et al., IEEE Transactions on Electron Devices, 2022).", "limits": "There is no silicon channel, gate metal or fixed charge, and the layer was put at the interface by hand. The potentials have no explicit long-range electrostatics. PET-MAD's energies favour large dipoles more than r²SCAN's do, so it probably exaggerates differences between layers. The slab's free faces can set its gap. The melt's height is fixed by an assumed volume for each oxide, which the added thickness mostly repeats.", "note": "This is one small glass. Its step scatters from glass to glass by 0.6 to 1.2 V, depending on the layer, so only the mean of many is a prediction. A state's shares are as our DFT code divides it among the atoms, and another division would give other shares.", "caution": "Some of these results are doubtful; see the notes after them.", "zero_of_the_shifts": "The blank only adds HfO₂ to HfO₂, which should shift nothing, yet its vacuum step lies 0.26 ± 0.05 V from that of the stack with no layer, for an unknown cause. So the zero of these shifts is unsure by about that much, and those from the blank were mostly more negative than the measured ones.", "threshold_shift_of_all_cells_V": {"mean": -0.321, "standard_error": 0.068, "cells": 128, "mean_from_the_stack_with_no_layer": -0.056}, "r2SCAN": {"vacuum_step_hafnia_less_silica_eV": -1.515, "slab_gap_eV": 4.019, "highest_filled_state_shares": {"Si": 0.01, "O": 0.94, "Hf": 0.04, "Y": 0.0, "Dy": 0.01}, "lowest_empty_state_shares": {"Si": 0.0, "O": 0.43, "Hf": 0.56, "Y": 0.0, "Dy": 0.01}, "threshold_shift_V": -0.264, "largest_force_left_eV_per_angstrom": 1.332, "dopants": {"Dy": {"effective_coordination_number": 5.6, "oxygen_bond_angstrom": 2.297, "share_of_its_oxygens_on_Si": 0.64, "share_of_its_oxygens_on_Hf": 0.54}, "Y": {"effective_coordination_number": 5.4, "oxygen_bond_angstrom": 2.303, "share_of_its_oxygens_on_Si": 0.33, "share_of_its_oxygens_on_Hf": 0.75}}, "Si_O_Si_bridges": 39, "oxygens_on_one_Si": 18, "O_O_bonds": 0}, "structure_from_the_learned_potentials": {"cell_angstrom": [10.5, 10.5, 29.0], "elements": "Si O O Si O O O O O O O O O O Si O O O O Si O Si O Si O O O Si O O Si O Si Si O O O O O Si O O Si Si Si Si Si O O O O O O Si Si O O O Si Si Si Si O O O O O O Si Si O O O O O Hf O O Hf Hf O O O Hf Hf O Hf O Hf O O Hf O O O O O O O O O O Hf Hf O Hf O Hf Hf Hf O O Hf O O O O O O O O Hf O O O O O O Hf O O Hf O Hf Hf O Hf O Hf Hf Hf O O O O O O Y O Dy O O Dy Dy O O O Dy O O O Y Dy Dy", "tags": "01100000110010110111111101010010011001101110101111100110110000110000011012222112121222122211122222122121112111112111221112112121122211112221212211111111111111111111", "positions_angstrom": [[5.218, 5.362, 7.841], [2.259, 4.914, 11.861], [8.593, 4.623, 9.787], [4.324, 3.213, 5.952], [1.137, 1.319, 5.767], [6.629, 0.207, 5.97], [0.399, 10.289, 7.922], [4.559, 6.758, 7.282], [0.681, 4.954, 9.659], [0.069, 1.11, 15.315], [2.836, 3.386, 5.31], [2.194, 7.564, 6.498], [0.719, 8.584, 9.998], [7.838, 1.337, 8.087], [1.248, 1.895, 8.815], [10.344, 3.558, 11.768], [4.456, 1.588, 6.08], [8.845, 9.274, 9.104], [6.722, 7.88, 9.744], [10.116, 2.002, 11.281], [5.5, 5.487, 9.422], [3.807, 10.302, 9.053], [2.654, 0.933, 8.825], [5.636, 2.415, 11.765], [0.028, 6.51, 5.349], [8.482, 8.853, 11.688], [10.154, 7.907, 7.503], [0.755, 4.901, 11.281], [5.563, 3.87, 5.076], [4.366, 4.037, 7.374], [4.126, 4.963, 18.985], [4.326, 9.26, 6.129], [7.028, 4.199, 5.777], [9.836, 4.389, 8.797], [10.327, 6.045, 11.975], [3.38, 8.829, 8.494], [7.637, 2.713, 5.986], [4.021, 9.97, 10.652], [10.198, 9.445, 13.839], [1.472, 2.885, 6.046], [4.274, 7.3, 10.732], [6.94, 10.41, 10.295], [3.77, 8.602, 11.561], [0.607, 7.782, 6.179], [3.426, 4.271, 12.83], [0.201, 0.11, 6.3], [7.762, 9.024, 10.247], [6.723, 3.47, 12.375], [2.913, 5.437, 17.892], [5.583, 1.123, 12.797], [2.34, 8.526, 12.244], [1.792, 2.91, 7.638], [9.182, 0.542, 5.989], [5.756, 6.756, 10.386], [7.388, 1.341, 9.662], [9.522, 5.233, 7.399], [6.107, 2.22, 10.199], [0.914, 1.565, 10.412], [10.381, 8.952, 8.735], [7.81, 1.194, 6.485], [5.103, 0.162, 6.522], [3.623, 8.076, 7.068], [10.208, 2.764, 8.659], [8.661, 1.767, 10.629], [5.194, 0.178, 8.129], [0.514, 9.245, 5.465], [6.644, 5.122, 7.072], [0.252, 3.848, 5.573], [9.777, 5.136, 5.812], [0.418, 0.386, 13.876], [5.326, 4.131, 18.276], [8.309, 4.967, 5.09], [4.535, 9.445, 15.834], [5.523, 8.498, 22.1], [5.524, 5.779, 21.915], [2.026, 7.034, 23.497], [2.025, 5.78, 21.915], [3.272, 1.333, 19.172], [8.763, 0.672, 19.617], [5.521, 1.778, 23.489], [8.583, 1.951, 17.993], [3.771, 0.485, 23.853], [4.284, 9.509, 20.167], [7.272, 9.616, 22.386], [0.273, 4.371, 22.403], [2.02, 3.253, 22.107], [6.969, 8.681, 16.234], [7.269, 2.926, 23.923], [9.02, 1.778, 23.491], [9.022, 3.257, 22.11], [7.62, 5.464, 14.236], [1.705, 2.469, 19.862], [6.944, 1.97, 19.839], [7.272, 8.18, 23.919], [2.016, 0.53, 21.902], [9.027, 5.785, 21.921], [9.019, 0.531, 21.902], [2.025, 8.5, 22.099], [0.414, 4.311, 20.16], [0.27, 2.925, 23.924], [5.521, 0.528, 21.901], [3.452, 4.103, 20.175], [3.772, 4.368, 22.396], [3.604, 0.092, 17.349], [0.132, 6.869, 19.119], [7.237, 3.52, 18.574], [3.774, 8.182, 23.918], [0.913, 5.122, 18.29], [8.885, 5.329, 16.082], [8.745, 1.907, 15.99], [8.487, 7.394, 16.532], [4.608, 6.504, 19.276], [5.523, 7.032, 23.498], [7.981, 10.366, 15.82], [0.318, 5.992, 16.558], [5.813, 8.364, 17.905], [7.269, 0.484, 23.858], [3.776, 5.737, 23.87], [2.318, 8.92, 17.406], [0.142, 1.349, 19.959], [3.22, 1.33, 15.923], [3.774, 9.617, 22.382], [7.018, 9.885, 20.242], [1.397, 3.152, 17.936], [7.274, 5.737, 23.876], [5.46, 0.523, 17.902], [9.024, 8.503, 22.108], [9.404, 9.682, 18.573], [5.276, 0.815, 19.819], [5.523, 3.252, 22.104], [0.281, 5.738, 23.879], [2.019, 1.778, 23.49], [5.53, 6.87, 15.626], [5.776, 8.068, 19.867], [8.922, 6.004, 19.905], [7.512, 4.543, 20.257], [0.274, 9.619, 22.384], [0.268, 0.484, 23.859], [9.026, 7.035, 23.504], [5.862, 6.977, 13.678], [7.272, 4.371, 22.401], [4.598, 5.28, 13.417], [3.77, 2.926, 23.919], [0.278, 8.181, 23.917], [1.956, 0.584, 13.593], [7.618, 1.989, 14.39], [7.589, 7.325, 19.895], [1.578, 2.79, 15.675], [7.417, 3.737, 16.419], [3.994, 7.408, 17.084], [10.004, 1.137, 12.674], [9.919, 3.623, 15.592], [6.287, 3.73, 14.537], [0.229, 8.209, 12.02], [4.174, 3.144, 11.889], [2.749, 3.636, 14.134], [6.548, 6.355, 11.756], [8.244, 4.927, 11.848], [7.057, 8.517, 14.194], [4.785, 8.614, 12.884], [8.934, 4.903, 18.125], [0.017, 8.298, 17.468], [7.87, 10.382, 13.431], [3.969, 0.049, 14.024]]}, "structure_after_r2SCAN": {"cell_angstrom": [10.5, 10.5, 29.0], "elements": "Si O O Si O O O O O O O O O O Si O O O O Si O Si O Si O O O Si O O Si O Si Si O O O O O Si O O Si Si Si Si Si O O O O O O Si Si O O O Si Si Si Si O O O O O O Si Si O O O O O Hf O O Hf Hf O O O Hf Hf O Hf O Hf O O Hf O O O O O O O O O O Hf Hf O Hf O Hf Hf Hf O O Hf O O O O O O O O Hf O O O O O O Hf O O Hf O Hf Hf O Hf O Hf Hf Hf O O O O O O Y O Dy O O Dy Dy O O O Dy O O O Y Dy Dy", "tags": "01100000110010110111111101010010011001101110101111100110110000110000011012222112121222122211122222122121112111112111221112112121122211112221212211111111111111111111", "positions_angstrom": [[5.218, 5.362, 7.841], [2.079, 4.863, 12.059], [8.577, 4.564, 9.715], [4.324, 3.213, 5.952], [1.137, 1.319, 5.767], [6.629, 0.207, 5.97], [0.399, 10.289, 7.922], [4.559, 6.758, 7.282], [0.668, 4.846, 9.686], [0.172, 1.355, 15.135], [2.836, 3.386, 5.31], [2.194, 7.564, 6.498], [0.685, 8.537, 10.012], [7.838, 1.337, 8.087], [1.22, 1.889, 8.793], [10.284, 3.483, 11.801], [4.456, 1.588, 6.08], [8.856, 9.356, 9.065], [6.697, 8.0, 9.59], [10.076, 1.937, 11.276], [5.533, 5.492, 9.401], [3.78, 10.335, 8.987], [2.617, 0.936, 8.773], [5.427, 2.585, 11.53], [0.028, 6.51, 5.349], [8.541, 8.828, 11.631], [10.154, 7.907, 7.503], [0.651, 4.855, 11.314], [5.563, 3.87, 5.076], [4.366, 4.037, 7.374], [4.312, 5.043, 18.314], [4.326, 9.26, 6.129], [7.028, 4.199, 5.777], [9.829, 4.334, 8.763], [10.243, 6.053, 11.923], [3.38, 8.829, 8.494], [7.637, 2.713, 5.986], [4.038, 10.085, 10.572], [10.845, 9.448, 14.054], [1.472, 2.885, 6.046], [4.264, 7.371, 10.521], [6.986, 10.45, 10.386], [3.828, 8.662, 11.393], [0.607, 7.782, 6.179], [3.571, 4.442, 12.539], [0.201, 0.11, 6.3], [7.79, 9.037, 10.211], [6.315, 3.743, 12.209], [3.079, 5.521, 17.268], [5.41, 1.278, 12.551], [2.442, 8.803, 12.215], [1.792, 2.91, 7.638], [9.182, 0.542, 5.989], [5.779, 6.834, 10.259], [7.365, 1.364, 9.641], [9.522, 5.233, 7.399], [6.073, 2.262, 10.049], [0.848, 1.527, 10.376], [10.381, 8.952, 8.735], [7.81, 1.194, 6.485], [5.103, 0.162, 6.522], [3.623, 8.076, 7.068], [10.183, 2.711, 8.59], [8.58, 1.831, 10.679], [5.194, 0.178, 8.129], [0.514, 9.245, 5.465], [6.644, 5.122, 7.072], [0.252, 3.848, 5.573], [9.777, 5.136, 5.812], [0.516, 0.503, 13.808], [5.538, 4.244, 17.601], [8.309, 4.967, 5.09], [4.783, 9.451, 15.357], [5.808, 8.751, 21.427], [5.809, 6.032, 21.242], [2.312, 7.287, 22.824], [2.31, 6.033, 21.242], [3.637, 1.501, 18.527], [9.038, 0.886, 18.872], [5.806, 2.031, 22.816], [8.849, 2.304, 17.392], [4.056, 0.738, 23.18], [4.544, 9.67, 19.476], [7.557, 9.869, 21.713], [0.558, 4.624, 21.73], [2.306, 3.506, 21.434], [7.219, 9.317, 16.01], [7.555, 3.179, 23.25], [9.305, 2.031, 22.818], [9.308, 3.51, 21.437], [7.674, 5.755, 13.835], [1.991, 2.634, 19.174], [7.231, 2.215, 19.22], [7.557, 8.433, 23.246], [2.302, 0.783, 21.229], [9.312, 6.038, 21.248], [9.305, 0.784, 21.229], [2.31, 8.753, 21.426], [0.718, 4.498, 19.485], [0.556, 3.178, 23.252], [5.806, 0.78, 21.228], [3.716, 4.187, 19.531], [4.058, 4.621, 21.723], [3.862, 0.065, 16.928], [0.397, 7.112, 18.437], [7.499, 3.812, 18.0], [4.06, 8.435, 23.245], [1.036, 5.308, 17.592], [9.039, 5.703, 15.484], [8.881, 2.405, 15.366], [8.581, 7.718, 16.007], [4.759, 6.573, 18.681], [5.809, 7.285, 22.825], [8.119, 10.891, 15.188], [0.491, 6.379, 15.874], [5.969, 8.367, 17.376], [7.555, 0.737, 23.185], [4.061, 5.99, 23.197], [2.535, 9.009, 16.852], [0.459, 1.412, 19.216], [3.343, 1.259, 15.507], [4.059, 9.87, 21.709], [7.301, 10.117, 19.588], [1.64, 3.305, 17.282], [7.559, 5.99, 23.203], [5.875, 0.452, 17.235], [9.309, 8.756, 21.435], [9.364, 9.928, 17.618], [5.663, 0.957, 19.146], [5.808, 3.506, 21.431], [0.566, 5.991, 23.206], [2.305, 2.031, 22.817], [5.385, 6.27, 15.152], [5.92, 8.082, 19.321], [9.194, 6.352, 19.255], [7.767, 4.868, 19.623], [0.56, 9.872, 21.711], [0.553, 0.737, 23.186], [9.311, 7.288, 22.831], [6.042, 7.136, 13.437], [7.558, 4.624, 21.728], [4.537, 5.686, 12.783], [4.056, 3.179, 23.246], [0.563, 8.434, 23.244], [1.892, 1.107, 13.333], [7.602, 2.477, 13.877], [7.809, 7.607, 19.314], [1.887, 2.838, 15.089], [7.639, 4.12, 15.923], [4.188, 7.438, 16.515], [9.937, 0.922, 12.584], [10.161, 3.991, 14.96], [5.988, 4.155, 14.426], [0.274, 8.222, 12.065], [3.95, 3.27, 11.438], [3.622, 3.712, 13.973], [6.682, 6.496, 11.553], [8.136, 4.829, 11.774], [7.036, 8.805, 14.077], [4.963, 8.744, 12.576], [9.228, 5.184, 17.526], [0.256, 8.555, 16.602], [7.559, 10.766, 13.036], [3.862, 0.031, 13.618]]}, "notes_on_the_results": {"known_limit": "Where our DFT code holds a lanthanide's 4f shell in the core, it uses pslibrary's PAW files with an added f projector. That projector was set by agreement with VASP, so a repeat in VASP isn't wholly independent. "}, "run_times": ["melt and quench of 2 cells with the learned potential PET-MAD, 64 runs (164 atoms): 2,912 to 4,964 s each on 4 vCPUs (AMD EPYC, Intel Xeon).", "r²SCAN relaxation in our DFT code, 128 runs (164 atoms): 131 to 1,145 s each on 16 vCPUs (AMD EPYC, Intel Xeon).", "HSE06 single point in our DFT code, 4 runs (164 atoms): 548 to 1,209 s each on 16 vCPUs (AMD EPYC, Intel Xeon)."]}